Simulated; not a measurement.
{"formula": "BiIn2S4", "space_group": "P4/nnc", "property": "infrared spectrum", "method": {"name": "r²SCAN+rVV10, from the harmonic vibrations at Γ and the Born charges, with the response to a field in r²SCAN", "program": "dft", "known_error": "In our tests of r²SCAN on 200 measured infrared and Raman lines of 41 crystals, half of the frequencies were within 1.6% and nine in ten within 7%, soft ones worst, but no intensity was compared with a measurement."}, "notes": ["By symmetry, the optical modes are 4A1g + 4B1g + 5B2g + 12Eg, seen in Raman spectra alone; 5A2u + 11Eu, seen in infrared spectra alone; and 5A1u + 5A2g + 3B1u + 4B2u, seen in neither.", "Only a few kinds of bond are examined in naming a mode's motion, so it may also stretch others.", "The lines are at their harmonic, transverse frequencies. Stability away from Γ wasn't calculated. Intensities are areas, averaged over directions and for a mole of the formula as it's written. A relative one has the largest as 100, and is null where symmetry forbids the line. Brackets give the direction of the field that is absorbed. Only the main shares of the kinetic energy are given.", "The values leave out spin–orbit coupling.", "The remaining notes are on the crystal's structure and ground state.", "Without spin–orbit coupling, the gap in r²SCAN+rVV10 of a compound of Pb, Bi or Po can be far wider than the real one, as it is in PbTe and Bi₂Te₃.", "With spin–orbit coupling a gap in r²SCAN+rVV10 is usually too narrow, so it needn't be nearer the real one than the gap without."], "structure": {"origin_choice": 2, "cell": {"a": 7.565, "c": 13.199}, "sites": [["Bi", "4e", 0.25, 0.25, 0.1284], ["In", "4c", 0.25, 0.75, 0.75], ["In", "4d", 0.25, 0.75, 0], ["S", "16k", 0.0797, 0.5724, 0.6256]], "relaxed_in": "r²SCAN+rVV10", "starting_structure": "a guess, made by putting other elements into another crystal's structure, and relaxing or resizing it with learned potentials"}, "values": {"infrared_active_lines": 16, "strongest_line_cm-1": 152, "its_intensity_km_per_mol": 1113, "total_intensity_km_per_mol": 2859, "highest_polar_longitudinal_frequency_cm-1": 345, "lines": [{"frequency_cm-1": 25, "symmetry": "Eg", "relative_intensity": null, "raman_active": true, "kinetic_energy": "Bi 46%, In 37%, S 17%"}, {"frequency_cm-1": 34, "symmetry": "Eu (⊥ c)", "relative_intensity": 0, "raman_active": false, "kinetic_energy": "In 66%, Bi 18%, S 16%"}, {"frequency_cm-1": 42, "symmetry": "Eg", "relative_intensity": null, "raman_active": true, "kinetic_energy": "In 65%, Bi 21%"}, {"frequency_cm-1": 43, "symmetry": "Eu (⊥ c)", "relative_intensity": 0, "raman_active": false, "kinetic_energy": "In 53%, Bi 24%, S 23%"}, {"frequency_cm-1": 44, "symmetry": "A2g", "relative_intensity": null, "raman_active": false, "kinetic_energy": "Bi 99%"}, {"frequency_cm-1": 53, "symmetry": "Eg", "relative_intensity": null, "raman_active": true, "kinetic_energy": "In 61%, Bi 25%"}, {"frequency_cm-1": 59, "symmetry": "A2u (∥ c)", "relative_intensity": 0, "raman_active": false, "kinetic_energy": "Bi 63%, In 26%"}, {"frequency_cm-1": 61, "symmetry": "Eu (⊥ c)", "relative_intensity": 1, "raman_active": false, "kinetic_energy": "In 77%, S 15%"}, {"frequency_cm-1": 62, "symmetry": "B2g", "relative_intensity": null, "raman_active": true, "kinetic_energy": "In 72%, S 28%"}, {"frequency_cm-1": 66, "symmetry": "Eg", "relative_intensity": null, "raman_active": true, "kinetic_energy": "In 82%, S 15%"}, {"frequency_cm-1": 71, "symmetry": "Eg", "relative_intensity": null, "raman_active": true, "kinetic_energy": "Bi 54%, In 25%, S 22%"}, {"frequency_cm-1": 79, "symmetry": "Eu (⊥ c)", "relative_intensity": 1, "raman_active": false, "kinetic_energy": "Bi 58%, In 33%"}, {"frequency_cm-1": 91, "symmetry": "Eg", "relative_intensity": null, "raman_active": true, "kinetic_energy": "In 54%, Bi 28%, S 18%"}, {"frequency_cm-1": 91, "symmetry": "Eu (⊥ c)", "relative_intensity": 3, "raman_active": false, "kinetic_energy": "In 49%, Bi 37%"}, {"frequency_cm-1": 105, "symmetry": "A1u", "relative_intensity": null, "raman_active": false, "kinetic_energy": "Bi 87%"}, {"frequency_cm-1": 107, "symmetry": "A1g", "relative_intensity": null, "raman_active": true, "kinetic_energy": "Bi 100%"}, {"frequency_cm-1": 109, "symmetry": "B2u", "relative_intensity": null, "raman_active": false, "kinetic_energy": "In 69%, S 31%"}, {"frequency_cm-1": 111, "symmetry": "B1g", "relative_intensity": null, "raman_active": true, "kinetic_energy": "In 71%, S 29%"}, {"frequency_cm-1": 122, "symmetry": "A2g", "relative_intensity": null, "raman_active": false, "kinetic_energy": "In 69%, S 30%"}, {"frequency_cm-1": 124, "symmetry": "A1u", "relative_intensity": null, "raman_active": false, "kinetic_energy": "In 62%, S 26%"}, {"frequency_cm-1": 152, "symmetry": "Eu (⊥ c)", "relative_intensity": 100, "raman_active": false, "kinetic_energy": "S 85%"}, {"frequency_cm-1": 154, "symmetry": "B2g", "relative_intensity": null, "raman_active": true, "kinetic_energy": "In 70%, S 30%"}, {"frequency_cm-1": 156, "symmetry": "Eg", "relative_intensity": null, "raman_active": true, "kinetic_energy": "S 85%"}, {"frequency_cm-1": 164, "symmetry": "A2u (∥ c)", "relative_intensity": 0, "raman_active": false, "kinetic_energy": "In 65%, S 35%"}, {"frequency_cm-1": 170, "symmetry": "Eu (⊥ c)", "relative_intensity": 18, "raman_active": false, "kinetic_energy": "S 88%"}, {"frequency_cm-1": 174, "symmetry": "Eg", "relative_intensity": null, "raman_active": true, "kinetic_energy": "S 88%"}, {"frequency_cm-1": 194, "symmetry": "B2u", "relative_intensity": null, "raman_active": false, "kinetic_energy": "S 98%"}, {"frequency_cm-1": 196, "symmetry": "B1u", "relative_intensity": null, "raman_active": false, "kinetic_energy": "S 100%"}, {"frequency_cm-1": 205, "symmetry": "A2g", "relative_intensity": null, "raman_active": false, "kinetic_energy": "S 99%"}, {"frequency_cm-1": 205, "symmetry": "B1g", "relative_intensity": null, "raman_active": true, "kinetic_energy": "S 100%"}, {"frequency_cm-1": 208, "symmetry": "B2g", "relative_intensity": null, "raman_active": true, "kinetic_energy": "S 88%"}, {"frequency_cm-1": 208, "symmetry": "A1g", "relative_intensity": null, "raman_active": true, "kinetic_energy": "S 100%"}, {"frequency_cm-1": 217, "symmetry": "A1u", "relative_intensity": null, "raman_active": false, "kinetic_energy": "S 99%"}, {"frequency_cm-1": 218, "symmetry": "A2u (∥ c)", "relative_intensity": 1, "raman_active": false, "kinetic_energy": "S 89%"}, {"frequency_cm-1": 258, "symmetry": "Eu (⊥ c)", "relative_intensity": 0, "raman_active": false, "kinetic_energy": "S 84%, In 16%", "motion": "stretches In–S"}, {"frequency_cm-1": 259, "symmetry": "A2u (∥ c)", "relative_intensity": 62, "raman_active": false, "kinetic_energy": "S 67%, In 33%", "motion": "stretches In–S"}, {"frequency_cm-1": 264, "symmetry": "Eg", "relative_intensity": null, "raman_active": true, "kinetic_energy": "S 84%, In 15%", "motion": "stretches In–S"}, {"frequency_cm-1": 265, "symmetry": "B1u", "relative_intensity": null, "raman_active": false, "kinetic_energy": "S 100%", "motion": "stretches In–S"}, {"frequency_cm-1": 265, "symmetry": "Eu (⊥ c)", "relative_intensity": 0, "raman_active": false, "kinetic_energy": "S 85%, In 15%", "motion": "stretches In–S"}, {"frequency_cm-1": 270, "symmetry": "Eg", "relative_intensity": null, "raman_active": true, "kinetic_energy": "S 87%", "motion": "stretches In–S"}, {"frequency_cm-1": 273, "symmetry": "B2g", "relative_intensity": null, "raman_active": true, "kinetic_energy": "S 72%, In 28%", "motion": "stretches In–S"}, {"frequency_cm-1": 275, "symmetry": "B2u", "relative_intensity": null, "raman_active": false, "kinetic_energy": "S 82%, In 18%", "motion": "stretches In–S"}, {"frequency_cm-1": 277, "symmetry": "A1g", "relative_intensity": null, "raman_active": true, "kinetic_energy": "S 100%", "motion": "stretches In–S"}, {"frequency_cm-1": 278, "symmetry": "B1g", "relative_intensity": null, "raman_active": true, "kinetic_energy": "S 80%, In 20%", "motion": "stretches In–S"}, {"frequency_cm-1": 284, "symmetry": "Eu (⊥ c)", "relative_intensity": 66, "raman_active": false, "kinetic_energy": "S 80%, In 19%", "motion": "stretches In–S"}, {"frequency_cm-1": 287, "symmetry": "A2g", "relative_intensity": null, "raman_active": false, "kinetic_energy": "S 90%", "motion": "stretches In–S"}, {"frequency_cm-1": 293, "symmetry": "Eu (⊥ c)", "relative_intensity": 2, "raman_active": false, "kinetic_energy": "S 79%, In 20%", "motion": "stretches In–S"}, {"frequency_cm-1": 293, "symmetry": "A1u", "relative_intensity": null, "raman_active": false, "kinetic_energy": "S 89%", "motion": "stretches In–S"}, {"frequency_cm-1": 296, "symmetry": "Eg", "relative_intensity": null, "raman_active": true, "kinetic_energy": "S 80%, In 19%", "motion": "stretches In–S"}, {"frequency_cm-1": 305, "symmetry": "Eg", "relative_intensity": null, "raman_active": true, "kinetic_energy": "S 77%, In 22%", "motion": "stretches In–S"}, {"frequency_cm-1": 319, "symmetry": "A1g", "relative_intensity": null, "raman_active": true, "kinetic_energy": "S 100%", "motion": "stretches In–S"}, {"frequency_cm-1": 323, "symmetry": "B1u", "relative_intensity": null, "raman_active": false, "kinetic_energy": "S 100%", "motion": "stretches In–S"}, {"frequency_cm-1": 335, "symmetry": "B1g", "relative_intensity": null, "raman_active": true, "kinetic_energy": "S 91%", "motion": "stretches In–S"}, {"frequency_cm-1": 336, "symmetry": "B2u", "relative_intensity": null, "raman_active": false, "kinetic_energy": "S 89%", "motion": "stretches In–S"}, {"frequency_cm-1": 336, "symmetry": "A2g", "relative_intensity": null, "raman_active": false, "kinetic_energy": "S 81%, In 19%", "motion": "stretches In–S"}, {"frequency_cm-1": 337, "symmetry": "A1u", "relative_intensity": null, "raman_active": false, "kinetic_energy": "S 80%, In 20%", "motion": "stretches In–S"}, {"frequency_cm-1": 345, "symmetry": "A2u (∥ c)", "relative_intensity": 0, "raman_active": false, "kinetic_energy": "S 76%, In 24%", "motion": "stretches In–S"}, {"frequency_cm-1": 355, "symmetry": "B2g", "relative_intensity": null, "raman_active": true, "kinetic_energy": "S 82%, In 18%", "motion": "stretches In–S"}]}, "ground_state": {"method": "r²SCAN+rVV10", "program": "dft", "energy_above_hull_meV_per_atom": 41, "magnetic_order": "none"}, "notes_on_the_results": {"notes": ["The Born charges, as means over directions and each element's atoms, are 3.22 for Bi, 2.89 for In and −2.25 for S. A line's dipole needn't follow from the mean Born charges, since their principal values run from 0.62 to 4.53 for Bi, from 1.55 to 3.93 for In and from −3.54 to −1.27 for S."]}, "run_times": {"this_property": ["r²SCAN+rVV10 finite-difference Γ-point phonons with their ground state (28 atoms, 18 k-points): 2.4 min on 16 vCPUs (AMD EPYC).", "r²SCAN DFPT permittivity and Born charges with their ground state (28 atoms, 18 k-points, further k-points of its own for the field's response): 45 s on 16 vCPUs (AMD EPYC).", "Together these used 51 vCPU-minutes."]}}